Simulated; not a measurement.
{"formula": "Ti2CP", "space_group": "P6_3/mmc", "property": "orbital make-up of the electronic states", "method": {"name": "r²SCAN, with Löwdin's projections of the states", "program": "our DFT code", "known_error": "In our tests on 61 crystals, our DFT code and VASP agreed within 0.05 eV on a centre and 1 point on a share nine times in ten, but another choice of orbitals often changes a share by 10 to 60% of itself, and typically moves a centre by 0.1 eV, or by 0.3 for an early metal's d and 0.7 for a metal's p."}, "notes": ["Our DFT code projects the states on free atoms' orbitals, made orthogonal by Löwdin's method, and our own script averages over energy, so counts and shares are approximate.", "A shell's centre is the mean energy of the middle 80% of its filled states, over all its element's atoms, and its marks are the means around their 10% and 90% points. Its count includes its share of the bonds, so a formally empty shell has one too.", "Energies are from the Fermi level, and states are counted down to −17 eV. A shell may have gaps between its marks, so its centre is a mean and needn't be a level. Weight in a distant band can pull a mark far out, and the centre too.", "Densities of states are of both spins, and are converged to about 5%, except beside narrow peaks and in dips. Those at the Fermi level are averaged over about 0.1 eV, so beside a steep edge they take in its tail.", "The rest of the states lies in shells that aren't named, such as most elements' outer s, or in no orbital, as between the atoms. Most metals' empty p shells aren't projected on, so their neighbours' counts and shares take in part of that weight."], "structure": {"cell": {"a": 3.198, "c": 11.387}, "sites": [["Ti", "4f", "1/3", "2/3", 0.6021], ["C", "2a", 0, 0, 0], ["P", "2c", "1/3", "2/3", 0.25]], "relaxed_in": "r²SCAN", "starting_structure": "a calculated one, made by putting other elements into a structure from the Materials Project or the Crystallography Open Database and relaxing it with the learned potential PET-OMat"}, "values": {"filled_shells": {"Ti 3d": {"electrons_per_atom": 2.8, "centre_eV": -2.74, "lower_mark_eV": null, "upper_mark_eV": -0.4}, "C 2p": {"electrons_per_atom": 3.4, "centre_eV": -3.25, "lower_mark_eV": -4.9, "upper_mark_eV": -2.2}, "P 3p": {"electrons_per_atom": 3.8, "centre_eV": -3.39, "lower_mark_eV": -5.5, "upper_mark_eV": -1.1}}, "states_at_the_fermi_level_per_eV_per_atom": 0.61, "mean_states_per_eV_per_atom_in_ranges_from_the_fermi_level": {"−1.5 to 0 eV": 0.36, "−0.3 to 0 eV": 0.53, "0 to 0.3 eV": 0.49, "0 to 1.5 eV": 0.37}, "shares_at_the_fermi_level_percent": {"Ti 3d": 82, "P 3p": 10, "C 2p": 4, "the rest": 4}, "states_at_the_fermi_level_per_eV_per_atom_of_its_element": {"Ti 3d": 0.99, "C 2p": 0.096, "P 3p": 0.24}}, "ground_state": {"method": "r²SCAN", "program": "our DFT code", "energy_above_hull_meV_per_atom": 20, "magnetic_order": "none"}, "notes_on_the_results": {"notes": ["Part of Ti 3d lies far down, among the s bands, which pull its lower mark down to −7.5 eV, so that isn't given as a value.", "Within 1.5 eV of the Fermi level the density of states, per eV and atom and averaged over about 0.1 eV, is highest (0.61) at the Fermi level. It stays above half of that from −0.72 to +0.42 eV. Within 1.5 eV of the Fermi level it is lowest (0.20) at +0.60 eV."]}, "run_times": {"this_property": ["Our DFT code, r²SCAN single point with density of states (8 atoms, 507 k-points, 3,456-point k-mesh for the density of states): 29 s on 4 vCPUs (AMD EPYC)."]}}